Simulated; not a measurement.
{"formula": "TaNi2Ir", "space_group": "Amm2", "property": "orbital make-up of the electronic states", "method": {"name": "r²SCAN, with Löwdin's projections of the states", "program": "our DFT code", "known_error": "In our tests on 61 crystals, our DFT code and VASP agreed within 0.05 eV on a centre and 1 point on a share nine times in ten, but another choice of orbitals often changes a share by 10 to 60% of itself, and typically moves a centre by 0.1 eV, or by 0.3 for an early metal's d and 0.7 for a metal's p."}, "notes": ["Our DFT code projects the states on free atoms' orbitals, made orthogonal by Löwdin's method, and our own script averages over energy, so counts and shares are approximate.", "A shell's centre is the mean energy of the middle 80% of its filled states, over all its element's atoms, and its marks are the means around their 10% and 90% points. Its count includes its share of the bonds, so a formally empty shell has one too.", "Energies are from the Fermi level, and states are counted down to −12 eV, or −17 for Ta 5d. A shell may have gaps between its marks, so its centre is a mean and needn't be a level. Weight in a distant band can pull a mark far out, and the centre too.", "Densities of states are of both spins, and are converged to about 5%, except beside narrow peaks and in dips. Those at the Fermi level are averaged over about 0.1 eV, so beside a steep edge they take in its tail.", "The rest of the states lies in shells that aren't named, such as most elements' outer s, or in no orbital, as between the atoms. Most metals' empty p shells aren't projected on, so their neighbours' counts and shares take in part of that weight.", "These states are calculated without spin–orbit coupling, which would split Ir 5d and Ta 5d."], "caution": "The crystal's structure or ground state is in some doubt; see the notes after the results.", "values": {"filled_shells": {"Ta 5d": {"electrons_per_atom": 4.0, "centre_eV": -3.63, "lower_mark_eV": -6.1, "upper_mark_eV": -1.3}, "Ni 3d": {"electrons_per_atom": 8.8, "centre_eV": -2.24, "lower_mark_eV": -4.1, "upper_mark_eV": -0.9}, "Ir 5d": {"electrons_per_atom": 8.0, "centre_eV": -3.91, "lower_mark_eV": -6.1, "upper_mark_eV": -1.2}}, "states_at_the_fermi_level_per_eV_per_atom": 0.28, "mean_states_per_eV_per_atom_in_ranges_from_the_fermi_level": {"−1.5 to 0 eV": 1.04, "−0.3 to 0 eV": 0.24, "0 to 0.3 eV": 0.55, "0 to 1.5 eV": 0.63}, "shares_at_the_fermi_level_percent": {"Ni 3d": 49, "Ir 5d": 18, "Ta 5d": 17, "the rest": 15}, "states_at_the_fermi_level_per_eV_per_atom_of_its_element": {"Ta 5d": 0.2, "Ni 3d": 0.28, "Ir 5d": 0.21}}, "structure": {"cell": {"a": 4.261, "b": 5.409, "c": 9.1}, "sites": [["Ta", "2a", 0, 0, 0], ["Ta", "2b", 0.5, 0, 0.3279], ["Ni", "2a", 0, 0, 0.5018], ["Ni", "2b", 0.5, 0, 0.829], ["Ni", "4d", 0, 0.2388, 0.7527], ["Ir", "4e", 0.5, 0.2401, 0.5851]], "relaxed_in": "r²SCAN", "starting_structure": "a calculated one, made by putting other elements into a structure from the Materials Project or the Crystallography Open Database and relaxing it with the learned potential PET-OMat"}, "ground_state": {"method": "r²SCAN", "program": "our DFT code", "energy_above_hull_meV_per_atom": 16, "magnetic_order": "none"}, "notes_on_the_results": {"notes": ["Within 1.5 eV of the Fermi level the density of states, per eV and atom and averaged over about 0.1 eV, is highest (2.04) at −1.40 eV. Within 1.5 eV of the Fermi level it is lowest (0.21) at −0.10 eV.", "The remaining notes are on the crystal's structure and ground state.", "The crystal lies 16 meV per atom above another structure of this formula, one from OQMD in space group Cmcm."]}, "run_times": {"this_property": ["Our DFT code, r²SCAN single point with density of states (8 atoms, 8×8×8 k-mesh, 3,136-point k-mesh for the density of states): 51 s on 16 vCPUs (AMD EPYC)."]}}